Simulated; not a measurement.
{"formula": "In2O3", "space_group": "Ia-3", "property": "the elastic constants, and the bulk, shear and Young's moduli, in a hybrid", "method": {"name": "small strains in a hybrid, starting from the crystal as relaxed in r²SCANh", "program": "dft", "run_in": "r²SCANh", "as_run": ["The DFT code strained the relaxed crystal in r²SCANh. Its stresses are corrected for a coarse k-mesh by runs of r²SCAN."], "in_general": "The crystal is strained slightly along each independent direction, in the hybrid that relaxed it and its own magnetic order. Each cell's atoms are relaxed on a coarse k-mesh, and r²SCAN's change of stress on a fine one corrects for that, except in a magnetic or correlated insulator, or where a strain nearly closes r²SCAN's gap. The moduli are Hill's means at 0 K. The DFT code relaxes the crystal and each strained cell's atoms, and gives the stresses. Our own scripts combine them and fit the constants."}, "notes": ["The DFT code strained the relaxed crystal in r²SCANh. Its stresses are corrected for a coarse k-mesh by runs of r²SCAN."], "structure": {"cell": {"a": 10.122}, "sites": [["In", "8a", 0, 0, 0], ["In", "24d", 0.2839, 0, 0.25], ["O", "48e", 0.0954, 0.1401, 0.6321]], "relaxed_in": "r²SCANh", "starting_structure": "a measured one from the Crystallography Open Database"}, "values": {"bulk_modulus_in_GPa": 177, "shear_modulus_in_GPa": 67, "Young's_modulus_in_GPa": 179}, "notes_on_the_results": {"notes": ["Elastic constants in GPa (atoms relaxed under strains of about 1%): C₁₁ = 264, C₁₂ = 133, C₄₄ = 68.2.", "A polycrystal, by Hill's mean: bulk modulus 177 GPa, shear modulus 67.2 GPa, Young's modulus 179 GPa, Poisson's ratio 0.33.", "Held at the hybrid's lattice and not its own, and with its atoms relaxed, r²SCAN gives a bulk modulus of 177 GPa and a shear modulus of 64.9 GPa."]}, "run_times": {"this_calculation": ["r²SCAN relaxation in a fixed cell for the elastic constants, 3 runs (40 atoms, 32 k-points, 4 steps): 18 to 43 s each on 16 vCPUs (AMD EPYC), summing to 98 s.", "r²SCANh relaxation in a fixed cell for the elastic constants, 2 runs (40 atoms, 2×2×2 k-mesh): 4.2 min (3 steps) and 6.3 min (4 steps) on 16 vCPUs (AMD EPYC).", "r²SCAN single point for the elastic constants, 2 runs (40 atoms, 2×2×2 k-mesh): 12 s each on 4 vCPUs (AMD EPYC).", "r²SCAN single point for the elastic constants, 2 runs (40 atoms, 32 k-points): 8 to 12 s each on 16 vCPUs (AMD EPYC).", "Together these used 3.4 vCPU-hours."]}}